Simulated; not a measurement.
{"property": "energy of a planar fault", "host": "GaAs", "host_structure": "zinc-blende", "fault": "intrinsic stacking fault on (1 1 1)", "condition": "2×10²⁰ free holes per cm³", "series": ["The intrinsic stacking fault on (1 1 1) in zinc-blende GaAs, by free carriers"], "definition": "The energy is the excess over the perfect crystal, for each unit of the fault's area. The carriers have a uniform background of opposite charge in place of dopants, in the neutral crystal's lattice. The smearing weakens their binding, and a deep level can draw only on the carriers of this short cell.", "method": "r²SCAN, with plane waves and PAW, in a periodic cell of 28 atoms with no vacuum, and one fault in its 46 Å. The stacking defines the structure, so none was searched for. The atoms and the cell relaxed along the normal, keeping the threefold symmetry. The plane waves faded out smoothly about a cutoff of 390 eV, with Gaussian smearing of 0.1 eV, and energies are taken to zero width. It was relaxed on 13×13×1 k-points, and its energy is on 25×25×2. The DFT code's search for lower electronic states ran on each final structure, and included magnetic ones. HSE06, PBEsol and LDA repeated it as single points on r²SCAN's structures, at 300, 300 and 300 eV. The structures were scaled by 0.999 for PBEsol and 0.989 for LDA, which brings the pure host to that functional's own volume. HSE06 took the coarser mesh, and its energies add r²SCAN's change from that to the finer one. There is no spin–orbit coupling, and no vibration or temperature. Neighbours are listed out to 2.99 Å, or to 1.22 times the nearest one's distance if that is more.", "known_errors": "Against measured intrinsic, I2 and single Shockley faults in 20 semiconductors, the median error was 10% (6 mJ/m²) in r²SCAN, 11% in HSE06, 18% in PBEsol and 29% in LDA. r²SCAN missed by a factor of 1.7 to 4.6 in ZnO, where it was low, and in GaN, InN, BeO, ZnS and ZnSe, where it was high. Other stackings' energies weren't checked. Cells half as long again moved 14 faults' energies by 1.2 mJ/m² (0.5%) on average, and at most by 9 (2.5%). The effect of strain or of carriers hasn't been checked against measurements.", "fault_energy_mJ_per_m2": {"r2SCAN": 52.2, "HSE06": 43.2, "PBEsol": 48.0, "LDA": 50.9}, "agreement": "The methods agree on the sign. They span 9, or 19% of their mean size.", "at_the_fault_r2SCAN": {"energy_for_each_cell_of_the_plane_meV": 45.4, "area_of_that_cell_ang2": 13.91, "on_the_coarser_mesh_mJ_per_m2": 52.8, "expansion_along_the_normal_ang": 0.05, "layers_by_cubic_or_hexagonal_stacking": "cccccchhcccccc", "nearest_inequivalent_atoms": [{"element": "As", "height_ang": -3.71, "stacking": "cubic", "neighbours_ang": "4 Ga at 2.456", "bader_charge_e": -0.76}, {"element": "Ga", "height_ang": -2.88, "stacking": "hexagonal", "neighbours_ang": "3 As at 2.457, 1 As at 2.465", "bader_charge_e": 0.77}, {"element": "As", "height_ang": -0.41, "stacking": "hexagonal", "neighbours_ang": "3 Ga at 2.458, 1 Ga at 2.465", "bader_charge_e": -0.77}, {"element": "Ga", "height_ang": 0.42, "stacking": "hexagonal", "neighbours_ang": "3 As at 2.458, 1 As at 2.464", "bader_charge_e": 0.78}, {"element": "As", "height_ang": 2.88, "stacking": "hexagonal", "neighbours_ang": "3 Ga at 2.456, 1 Ga at 2.464", "bader_charge_e": -0.76}, {"element": "Ga", "height_ang": 3.7, "stacking": "cubic", "neighbours_ang": "1 As at 2.451, 3 As at 2.456", "bader_charge_e": 0.78}]}, "perfect_crystal_r2SCAN": {"space_group": "F-43m (216)", "unstrained_cell_to_which_the_indices_refer": {"a_ang": 5.668, "b_ang": 5.668, "c_ang": 5.668, "alpha": 90.0, "beta": 90.0, "gamma": 90.0}, "bulk_modulus_at_fixed_shape_and_sites_GPa": 72, "unstrained_gap_eV": 0.96, "atoms": [{"element": "As", "neighbours_ang": "4 Ga at 2.454", "bader_charge_e": -0.76}, {"element": "Ga", "neighbours_ang": "4 As at 2.454", "bader_charge_e": 0.77}]}, "structure_r2SCAN": {"space_group": "P3m1 (156)", "cell_ang": [[4.008, 0.0, 0.0], [2.004, 3.471, 0.0], [0.0, 0.0, 45.864]], "atoms_ang": ["Ga 0.000 0.000 -0.025", "As 0.000 0.000 2.429", "Ga 4.008 2.314 3.249", "As 4.008 2.314 5.702", "Ga 2.004 1.157 6.522", "As 2.004 1.157 8.976", "Ga 0.000 0.000 9.795", "As 0.000 0.000 12.249", "Ga 4.008 2.314 13.068", "As 4.008 2.314 15.523", "Ga 2.004 1.157 16.342", "As 2.004 1.157 18.795", "Ga 0.000 0.000 19.621", "As 0.000 0.000 22.086", "Ga 2.004 1.157 22.915", "As 2.004 1.157 25.379", "Ga 0.000 0.000 26.202", "As 0.000 0.000 28.654", "Ga 4.008 2.314 29.474", "As 4.008 2.314 31.927", "Ga 2.004 1.157 32.746", "As 2.004 1.157 35.200", "Ga 0.000 0.000 36.019", "As 0.000 0.000 38.473", "Ga 4.008 2.314 39.293", "As 4.008 2.314 41.746", "Ga 2.004 1.157 42.566", "As 2.004 1.157 45.020"]}, "run_times": ["r²SCAN relaxation of the perfect crystal, in the DFT code (2 atoms): 9 s on 8 vCPUs (AMD EPYC).", "r²SCAN relaxation of a fault, with single points of it and of the perfect crystal, in the DFT code (28 atoms): 308 s on 16 vCPUs (AMD EPYC).", "HSE06 single points on r²SCAN's structures, in the DFT code (28 atoms): 28 s on one H200.", "PBEsol search for the perfect crystal's volume, in the DFT code (2 atoms): 3 s on 8 vCPUs (AMD EPYC).", "PBEsol single points on r²SCAN's structures, in the DFT code (28 atoms): 151 s on 16 vCPUs (AMD EPYC).", "LDA search for the perfect crystal's volume, in the DFT code (2 atoms): 4 s on 8 vCPUs (AMD EPYC).", "LDA single points on r²SCAN's structures, in the DFT code (28 atoms): 149 s on 16 vCPUs (AMD EPYC)."]}